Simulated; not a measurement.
{"material": "amorphous Ge₃₅Sb₁₄Se₂₉Te₂₂", "nominal_atomic_percent": {"Ge": 35.0, "Sb": 14.0, "Se": 29.0, "Te": 22.0}, "how_its_cells_were_made": "A learned potential (a NEP) cooled 6 melts of about 100 atoms (starting temperature 1200 K) at 0.7 K/ps, under 0.3 GPa, and another, PET-MAD, annealed them. VASP, in r²SCAN+rVV10 without spin, then relaxed each glass's atoms and volume at 0 K. The melts were cooled under a load, which was chosen to bring six trial glasses near their measured densities. So fast a quench leaves more disorder than a real glass has, and the composition may really crystallise or unmix.", "cell": "Number 6 of 6. One cell's values scatter about the glass's.", "atoms_in_the_cell": {"Ge": 35, "Sb": 14, "Se": 29, "Te": 22}, "structure": {"method": "A learned potential's quench, last relaxed in r²SCAN+rVV10 by our DFT code.", "cubic_cell_side_angstrom": 14.255, "positions_angstrom": {"Ge": [[8.85, 8.22, 9.35], [13.66, 12.05, 10.44], [11.24, 14.14, 8.9], [9.35, 3.73, 13.99], [0.42, 2.97, 1.7], [11.86, 10.56, 7.78], [3.33, 12.23, 14.07], [10.31, 7.49, 3.38], [9.47, 12.53, 2.75], [9.57, 1.19, 10.26], [13.71, 4.44, 9.11], [14.15, 13.31, 0.35], [12.04, 12.15, 5.87], [11.07, 1.47, 1.51], [10.48, 8.53, 7.1], [14.21, 2.2, 12.47], [5.87, 9.44, 11.01], [12.39, 11.43, 0.16], [4.45, 3.64, 9.01], [11.06, 3.69, 2.87], [5.82, 7.45, 0.85], [3.77, 1.01, 11.88], [5.19, 6.79, 11.4], [8.66, 4.75, 10.49], [5.91, 3.84, 0.56], [2.52, 1.1, 7.36], [0.97, 5.41, 0.68], [6.12, 0.3, 8.18], [10.68, 0.64, 13.32], [10.86, 10.8, 4.06], [6.15, 4.1, 3.95], [2.85, 6.4, 3.91], [3.99, 11.26, 9.87], [9.73, 3.91, 5.01], [8.59, 12.15, 7.43]], "Sb": [[2.3, 13.21, 2.74], [5.24, 13.95, 2.61], [9.82, 7.56, 13.05], [0.41, 12.7, 6.48], [6.37, 7.97, 4.91], [0.89, 8.54, 12.71], [13.31, 2.12, 5.82], [0.87, 9.4, 1.29], [4.3, 4.5, 12.73], [8.05, 2.43, 8.5], [7.17, 11.08, 14.15], [14.12, 6.41, 6.12], [4.73, 11.61, 5.79], [1.4, 4.58, 11.16]], "Se": [[4.77, 2.08, 6.94], [8.46, 9.4, 11.72], [8.04, 5.61, 12.92], [3.16, 6.25, 0.09], [0.57, 7.09, 2.42], [13.85, 6.32, 13.07], [6.9, 13.36, 6.0], [12.58, 9.69, 1.76], [11.09, 11.86, 9.75], [5.32, 13.71, 0.0], [9.03, 6.17, 5.05], [12.86, 3.25, 0.01], [3.52, 12.71, 7.83], [2.06, 7.73, 5.86], [13.28, 3.9, 3.8], [10.66, 2.74, 11.83], [7.15, 5.35, 2.12], [2.51, 2.26, 10.06], [9.07, 10.22, 5.76], [10.05, 12.23, 0.36], [7.69, 2.64, 5.06], [10.44, 13.88, 6.61], [13.84, 6.87, 8.61], [7.46, 2.18, 14.13], [8.96, 13.87, 11.96], [9.22, 0.63, 2.89], [12.99, 0.18, 2.24], [12.89, 14.13, 12.56], [11.12, 5.81, 1.77]], "Te": [[1.92, 1.08, 4.58], [10.77, 6.62, 10.34], [2.06, 1.46, 14.02], [5.43, 9.3, 7.25], [12.42, 8.47, 5.08], [5.07, 5.61, 5.79], [1.18, 3.65, 7.02], [8.23, 8.74, 1.21], [12.68, 9.86, 12.15], [6.36, 12.23, 10.58], [0.25, 10.4, 8.24], [4.63, 9.8, 13.52], [4.33, 2.9, 2.47], [4.34, 8.56, 2.96], [11.23, 3.66, 7.2], [2.4, 12.78, 11.48], [6.79, 6.28, 9.2], [2.89, 6.73, 9.99], [6.25, 2.49, 10.72], [13.74, 0.44, 8.81], [1.75, 11.0, 4.44], [6.88, 11.49, 2.77]]}}, "density": {"method": "The volume that VASP's r²SCAN+rVV10 gave after the learned potential's quench.", "known_error": "It was about 4% under the measured density in 32 chalcogenide glasses and films.", "g_per_cm3": 5.36}, "thermal_conductivity": {"method": "Calculated by the harmonic theory of Allen and Feldman, in r²SCAN+rVV10 without spin, by our plane-wave PAW DFT code. That relaxed the cell's atoms again at its volume, to 0.003 eV/Å, and found its force constants by perturbation theory, at 300 eV and Γ. They were interpolated to 4×4×4 wavevectors, with the long-ranged forces of the Born charges. A mode's diffusivity sums its couplings to the others by the heat flux, and we gave that sum's delta function a Gaussian's standard deviation of 0.35 meV, which is four spacings of the lower half of the modes. The modes have Bose–Einstein statistics, and the structure is frozen at every temperature. Anharmonicity, the long free paths of sound waves, any electrons' heat and a film's interfaces are left out.", "known_error": "It usually reads low, and it failed its check on changes. For about 35 chalcogenide glasses and films at room temperature, it gave a median of about 0.75 of the measured value, and 0.6 to 1.15 for eight in ten. Most bulk selenides read about 0.7, as did Ge₂Sb₂Te₅, the best-measured film, while one laboratory's films and two Te-rich glasses mostly read high. It followed the changes among bulk Ge–Ga–Se glasses, but among like tellurides it did worse than assuming none. Other temperatures are unchecked, and many such glasses soften or crystallise below 600 K.", "at_300_k_w_per_m_k": 0.18, "along_x_y_and_z_at_300_k_w_per_m_k": [0.185, 0.181, 0.175], "by_temperature_w_per_m_k": {"100 K": 0.164, "150 K": 0.174, "200 K": 0.178, "250 K": 0.179, "300 K": 0.18, "400 K": 0.181, "500 K": 0.182, "600 K": 0.182}}, "dielectric_response": {"method": "Perturbation theory in r²SCAN+rVV10 by our DFT code, on one shifted k-point, with the ions' part from the harmonic modes at Γ. One soft mode can dominate that part in a cell.", "known_error": "These weren't checked against measurements, and defect levels in a quenched cell's gap can inflate them. In 99 chalcogenide cells the electronic constant was a median 6% above that of a method in VASP, and the static one 9%. In this cell, the program warned that the k-points may be too few for this response.", "electronic_dielectric_constant": 17.9, "static_dielectric_constant": 37.8, "mean_born_charges_e": {"Ge": 2.33, "Sb": 2.36, "Se": -2.36, "Te": -2.1}}, "run_times": ["r²SCAN+rVV10 relaxation, perturbation theory with a field and Allen–Feldman sums in our DFT code (100 atoms): 1,411 s on 16 vCPUs (AMD EPYC)."]}